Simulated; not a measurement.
{"formula": "CuNb13O33", "space_group": "C2/m", "property": "electric field gradients and quadrupole couplings", "method": {"name": "r²SCAN", "program": "dft", "known_error": "In our tests on 74 crystals, 83 quadrupole couplings of various elements lay typically 10% from the measured ones, and within 25% four times in five, though small ones can be far off."}, "notes": ["The gradients are for atoms at rest. Vzz is the tensor's principal value of largest size. A coupling is the size of eQVzz/h, for the isotope's tabulated quadrupole moment Q (Stone, IAEA, INDC(NDS)-0833, 2021). A site's number counts its element's sites in the structure's order.", "The remaining notes are on the crystal's structure and ground state.", "r²SCAN binds monovalent Cu in oxides too weakly against divalent Cu and the metal, by about 0.1 eV for each Cu atom in our test against measurement. So it makes Cu₂O unstable against CuO and Cu, though the real one is stable.", "r²SCAN puts Cu's and Ag's filled d levels too high, so such a compound's gap is typically 0.8 to 1.5 eV too narrow, and can close."], "caution": "Some of these results are doubtful; see the notes after them.", "structure": {"cell": {"a": 22.618, "b": 3.811, "c": 15.502, "beta": 91.55}, "sites": [["Cu", "2a", 0, 0, 0], ["Nb", "2c", 0, 0, 0.5], ["Nb", "4i", 0.0694, 0, 0.7285], ["Nb", "4i", 0.088, 0, 0.1805], ["Nb", "4i", 0.1389, 0, 0.9665], ["Nb", "4i", 0.156, 0, 0.4082], ["Nb", "4i", 0.2242, 0, 0.6385], ["Nb", "4i", 0.2927, 0, 0.8726], ["O", "2d", 0, 0.5, 0.5], ["O", "4i", 0.0125, 0, 0.2116], ["O", "4i", 0.0345, 0, 0.6198], ["O", "4i", 0.0731, 0, 0.0487], ["O", "4i", 0.0825, 0, 0.453], ["O", "4i", 0.102, 0, 0.865], ["O", "4i", 0.129, 0, 0.2896], ["O", "4i", 0.1526, 0, 0.6931], ["O", "4i", 0.1821, 0, 0.1131], ["O", "4i", 0.1959, 0, 0.5267], ["O", "4i", 0.2235, 0, 0.9306], ["O", "4i", 0.2512, 0, 0.3624], ["O", "4i", 0.2664, 0, 0.7636], ["O", "4i", 0.3201, 0, 0.5989], ["O", "4i", 0.3455, 0, 0.0028], ["O", "4i", 0.3884, 0, 0.8336], ["O", "4i", 0.4294, 0, 0.2536]], "relaxed_in": "r²SCAN", "starting_structure": "a measured one from the Crystallography Open Database"}, "values": {"sites": {"Cu": {"Vzz_1e21_V_per_m2": -9.44, "asymmetry": 0.08, "Vzz_axis": "towards a neighbouring O", "isotope": "63Cu", "quadrupole_coupling_size_MHz": 50.2, "highest_NQR_line_MHz": 25.1}, "Nb1": {"Vzz_1e21_V_per_m2": -16.4, "asymmetry": 0.38, "isotope": "93Nb", "quadrupole_coupling_size_MHz": 127, "highest_NQR_line_MHz": 20.9}, "Nb2": {"Vzz_1e21_V_per_m2": -13.5, "asymmetry": 0.34, "isotope": "93Nb", "quadrupole_coupling_size_MHz": 105, "highest_NQR_line_MHz": 17.3}, "Nb3": {"Vzz_1e21_V_per_m2": -6.21, "asymmetry": 0.77, "isotope": "93Nb", "quadrupole_coupling_size_MHz": 48.0, "highest_NQR_line_MHz": 7.6}, "Nb4": {"Vzz_1e21_V_per_m2": 4.99, "asymmetry": 0.41, "isotope": "93Nb", "quadrupole_coupling_size_MHz": 38.6, "highest_NQR_line_MHz": 6.35}, "Nb5": {"Vzz_1e21_V_per_m2": -5.97, "asymmetry": 0.3, "isotope": "93Nb", "quadrupole_coupling_size_MHz": 46.2, "highest_NQR_line_MHz": 7.65}, "Nb6": {"Vzz_1e21_V_per_m2": -5.79, "asymmetry": 0.62, "isotope": "93Nb", "quadrupole_coupling_size_MHz": 44.8, "highest_NQR_line_MHz": 7.24}, "Nb7": {"Vzz_1e21_V_per_m2": -2.78, "asymmetry": 0.26, "isotope": "93Nb", "quadrupole_coupling_size_MHz": 21.5, "highest_NQR_line_MHz": 3.56}, "O1": {"Vzz_1e21_V_per_m2": 1.7, "asymmetry": 0.47, "isotope": "17O", "quadrupole_coupling_size_MHz": 1.05, "highest_NQR_line_MHz": 0.304}, "O2": {"Vzz_1e21_V_per_m2": -1.26, "asymmetry": 0.79, "isotope": "17O", "quadrupole_coupling_size_MHz": 0.78, "highest_NQR_line_MHz": 0.214}, "O3": {"Vzz_1e21_V_per_m2": -2.7, "asymmetry": 0.27, "isotope": "17O", "quadrupole_coupling_size_MHz": 1.67, "highest_NQR_line_MHz": 0.495}, "O4": {"Vzz_1e21_V_per_m2": -3.07, "asymmetry": 0.98, "isotope": "17O", "quadrupole_coupling_size_MHz": 1.9, "highest_NQR_line_MHz": 0.505}, "O5": {"Vzz_1e21_V_per_m2": -1.43, "asymmetry": 0.61, "isotope": "17O", "quadrupole_coupling_size_MHz": 0.884, "highest_NQR_line_MHz": 0.249}, "O6": {"Vzz_1e21_V_per_m2": 0.46, "asymmetry": 0.01, "isotope": "17O", "quadrupole_coupling_size_MHz": 0.283, "highest_NQR_line_MHz": 0.085}, "O7": {"Vzz_1e21_V_per_m2": 1.85, "asymmetry": 0.57, "isotope": "17O", "quadrupole_coupling_size_MHz": 1.14, "highest_NQR_line_MHz": 0.325}, "O8": {"Vzz_1e21_V_per_m2": -2.26, "asymmetry": 0.66, "isotope": "17O", "quadrupole_coupling_size_MHz": 1.4, "highest_NQR_line_MHz": 0.392}, "O9": {"Vzz_1e21_V_per_m2": 3.27, "asymmetry": 0.45, "isotope": "17O", "quadrupole_coupling_size_MHz": 2.03, "highest_NQR_line_MHz": 0.586}, "O10": {"Vzz_1e21_V_per_m2": 0.92, "asymmetry": 0.82, "isotope": "17O", "quadrupole_coupling_size_MHz": 0.57, "highest_NQR_line_MHz": 0.155}, "O11": {"Vzz_1e21_V_per_m2": -2.76, "asymmetry": 0.4, "isotope": "17O", "quadrupole_coupling_size_MHz": 1.71, "highest_NQR_line_MHz": 0.498}, "O12": {"Vzz_1e21_V_per_m2": 4.07, "asymmetry": 0.93, "isotope": "17O", "quadrupole_coupling_size_MHz": 2.52, "highest_NQR_line_MHz": 0.674}, "O13": {"Vzz_1e21_V_per_m2": -1.61, "asymmetry": 0.73, "isotope": "17O", "quadrupole_coupling_size_MHz": 0.994, "highest_NQR_line_MHz": 0.275}, "O14": {"Vzz_1e21_V_per_m2": 3.77, "asymmetry": 0.92, "isotope": "17O", "quadrupole_coupling_size_MHz": 2.33, "highest_NQR_line_MHz": 0.625}, "O15": {"Vzz_1e21_V_per_m2": 3.57, "asymmetry": 0.77, "isotope": "17O", "quadrupole_coupling_size_MHz": 2.21, "highest_NQR_line_MHz": 0.606}, "O16": {"Vzz_1e21_V_per_m2": -4.09, "asymmetry": 0.9, "isotope": "17O", "quadrupole_coupling_size_MHz": 2.53, "highest_NQR_line_MHz": 0.682}, "O17": {"Vzz_1e21_V_per_m2": -2.68, "asymmetry": 0.03, "isotope": "17O", "quadrupole_coupling_size_MHz": 1.66, "highest_NQR_line_MHz": 0.498}}}, "ground_state": {"method": "r²SCAN", "program": "dft", "energy_above_hull_meV_per_atom": 3, "magnetic_order": "none"}, "notes_on_the_results": {"notes": ["By Löwdin's projections, Cu's d orbitals hold 9.65 electrons, and dxy + dx²−y² − (dxz + dyz)/2 − dz² is +0.29, with z along the axis of Vzz. These counts move charge from anions to cations, so they compare only between sites with like neighbours, and to about 0.03 electron. A positive imbalance makes Vzz more positive, but uneven p orbitals, which aren't counted, often outweigh it.", "Where the asymmetry is near 1, Vzz's sign and axis say little."]}, "run_times": {"this_property": ["r²SCAN single point with electric field gradients (47 atoms, 80 k-points): 63 s on 16 vCPUs (AMD EPYC).", "r²SCAN single point (47 atoms, 80 k-points): 85 s on 16 vCPUs (AMD EPYC).", "Together these used 39 vCPU-minutes."]}}